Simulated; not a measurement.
{"formula": "C25H20Cl4O8S4Si", "space_group": "I-4", "property": "orbital make-up of the electronic states", "method": {"name": "r²SCAN+rVV10, with Löwdin's projections of the states", "program": "our DFT code", "known_error": "In our tests on 61 crystals, our DFT code and VASP agreed within 0.05 eV on a centre and 1 point on a share nine times in ten, but another choice of orbitals often changes a share by 10 to 60% of itself, and typically moves a centre by 0.1 eV, or by 0.3 for an early metal's d and 0.7 for a metal's p."}, "notes": ["Our DFT code projects the states on free atoms' orbitals, made orthogonal by Löwdin's method, and our own script averages over energy, so counts and shares are approximate.", "A shell's centre is the mean energy of the middle 80% of its filled states, over all its element's atoms, and its marks are the means around their 10% and 90% points. Its count includes its share of the bonds, so a formally empty shell has one too.", "Energies are from the valence-band top, and states are counted down to −12 eV. A shell may have gaps between its marks, so its centre is a mean and needn't be a level. Weight in a distant band can pull a mark far out, and the centre too.", "The shares of the highest filled and the lowest empty state are means over any states that are degenerate with them. Those within 0.3 eV can differ, since a flatter band nearby can outweigh that state.", "The remaining notes are on the crystal's structure and ground state.", "In a crystal of molecules, the gap in r²SCAN+rVV10 was typically 35 to 45% narrower than by G₀W₀ in our tests."], "caution": "Some of these results are doubtful; see the notes after them.", "structure": {"cell": {"a": 12.914, "c": 8.831}, "sites": [["H", "8g", 0.0702, 0.3598, 0.7212], ["H", "8g", 0.0689, 0.2643, 0.4355], ["H", "8g", 0.1081, 0.8598, 0.4282], ["H", "8g", 0.1798, 0.2642, 0.3161], ["H", "8g", 0.2136, 0.7709, 0.421], ["Si", "2a", 0, 0, 0], ["C", "2c", 0, 0.5, 0.25], ["C", "8g", 0.0016, 0.884, 0.8782], ["C", "8g", 0.0368, 0.2863, 0.7534], ["C", "8g", 0.0444, 0.765, 0.6872], ["C", "8g", 0.0664, 0.8614, 0.7588], ["C", "8g", 0.1285, 0.2159, 0.3851], ["C", "8g", 0.1591, 0.8101, 0.4957], ["O", "8g", 0.0752, 0.1437, 0.2884], ["O", "8g", 0.0982, 0.7294, 0.5655], ["S", "8g", 0.0864, 0.215, 0.8997], ["Cl", "8g", 0.0065, 0.388, 0.1337]], "relaxed_in": "r²SCAN+rVV10", "starting_structure": "a measured one from the Crystallography Open Database"}, "values": {"filled_shells": {"H 1s": {"electrons_per_atom": 0.7, "centre_eV": -6.05, "lower_mark_eV": -10.3, "upper_mark_eV": -3.0}, "Si 3p": {"electrons_per_atom": 1.8, "centre_eV": -4.61, "lower_mark_eV": -9.1, "upper_mark_eV": -2.6}, "C 2p": {"electrons_per_atom": 2.7, "centre_eV": -5.35, "lower_mark_eV": -9.2, "upper_mark_eV": -0.9}, "O 2p": {"electrons_per_atom": 4.3, "centre_eV": -4.98, "lower_mark_eV": -9.3, "upper_mark_eV": -1.1}, "S 3p": {"electrons_per_atom": 3.7, "centre_eV": -3.54, "lower_mark_eV": -7.4, "upper_mark_eV": -0.1}, "Cl 3p": {"electrons_per_atom": 5.0, "centre_eV": -3.68, "lower_mark_eV": -7.5, "upper_mark_eV": -2.2}}, "shares_within_0.3_eV_of_the_valence_band_top_percent": {"C 2p": 48, "O 2p": 26, "S 3p": 22, "H 1s": 1, "Cl 3p": 1, "the rest": 2}, "shares_within_0.3_eV_of_the_conduction_band_bottom_percent": {"Cl 3p": 44, "C 2p": 11, "O 2p": 1, "S 3p": 1, "the rest": 43}, "shares_of_the_highest_filled_state_percent": {"C 2p": 33, "S 3p": 33, "O 2p": 30, "H 1s": 2, "Cl 3p": 1, "the rest": 2}, "shares_of_the_lowest_empty_state_percent": {"Cl 3p": 40, "C 2p": 17, "O 2p": 1, "S 3p": 1, "Si 3p": 1, "H 1s": 1, "the rest": 40}}, "ground_state": {"method": "r²SCAN+rVV10", "program": "our DFT code", "energy_above_hull_meV_per_atom": 398, "magnetic_order": "none"}, "notes_on_the_results": {"notes": ["What a shell has below the lowest energy that is counted, as in the 2s bands of N, O and F, is left out, so its count can be short. That limit may run through a band here, so the marks and centres of H 1s may depend on it.", "The rest of the states lies in shells that aren't named, such as most elements' outer s, or in no orbital, as between the atoms. At the conduction-band bottom it is so large that the named shells are a poor description."]}, "run_times": {"this_property": ["Our DFT code, r²SCAN+rVV10 single point with density of states (62 atoms, 4×4×4 k-mesh, 8×8×8 k-mesh for the density of states): 3.7 min on 16 vCPUs (AMD EPYC)."]}}